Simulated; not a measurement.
{"formula": "Sr2ZnAl2", "space_group": "Immm", "property": "plasma frequency and Fermi velocity", "method": {"name": "r²SCAN", "program": "The DFT code and BoltzTraP2 26.3.1", "known_error": "In our tests on 28 metals, its plasma frequencies missed the measured ones by 13% in the median and were mostly too high, most of all in the magnets Fe and FeSn, at 1.7 and 2.6 times the measured."}, "notes": ["BoltzTraP2 interpolated the bands from 5836 irreducible k-points. The sums over the Fermi surface are at 300 K, without spin–orbit coupling. The plasma frequency is Drude's, unscreened. All electrons are taken to have one mean free path λ, which isn't calculated. Correlations that make electrons heavier are left out."], "values": {"plasma_frequency_eV": 3.73, "rms_fermi_velocity_1e5_m_per_s": 5.47, "resistivity_times_mean_free_path_1e-16_ohm_m2": 20.6, "lowest_plasma_frequency_eV": 2.11, "highest_plasma_frequency_eV": 4.32, "resistivity_times_mean_free_path_along_best_axis_1e-16_ohm_m2": 15.8, "resistivity_times_mean_free_path_along_worst_axis_1e-16_ohm_m2": 51.1}, "structure": {"cell": {"a": 4.528, "b": 5.696, "c": 10.476}, "sites": [["Sr", "4i", 0, 0, 0.3039], ["Zn", "2b", 0, 0.5, 0.5], ["Al", "4g", 0, 0.2475, 0]], "relaxed_in": "r²SCAN", "starting_structure": "a calculated one from the Alexandria database"}, "ground_state": {"method": "r²SCAN", "program": "dft", "energy_above_hull_meV_per_atom": 71, "magnetic_order": "none"}, "notes_on_the_results": {"notes": ["The plasma frequency is 4.32 eV along a, 4.31 along b and 2.11 along c, with a root mean square of 3.73. On their own k-mesh, these sums have 0.48 states per eV and atom at the Fermi level.", "The resistivity times λ is 15.8 × 10⁻¹⁶ Ω m² along b, 15.9 along a and 51.1 along c, with a harmonic mean of 20.6."]}, "run_times": {"this_property": ["r²SCAN single point with band energies (5 atoms, 320 k-points, bands at 110 k-points): 15 s on 4 vCPUs (Intel Xeon).", "r²SCAN single point with band energies, 9 runs (5 atoms, 320 k-points): from 8 s (bands at 298 k-points) to 31 s (bands at 2,918 k-points) on 16 vCPUs (Intel Xeon), summing to 2.1 min.", "BoltzTraP2, band interpolation and Boltzmann transport, 4 runs (5 atoms, 4 bands): from 3 s (110 irreducible k-points) to 27 s (2,189 irreducible k-points) on 4 vCPUs (AMD EPYC), summing to 40 s.", "BoltzTraP2, band interpolation and Boltzmann transport (5 atoms, 4 bands, 5,836 irreducible k-points): 98 s on 32 vCPUs (AMD EPYC).", "Together these used 90 vCPU-minutes."]}}